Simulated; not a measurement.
{"formula": "MgHgSe2", "space_group": "R3m", "property": "lattice thermal conductivity", "of": {"temperature_K": 300}, "method": {"name": "the phonons' Boltzmann equation with three-phonon, four-phonon and isotope scattering, and wave-like tunnelling between branches, on forces from r²SCAN+rVV10", "program": "The DFT code, phono3py 4.13 and FourPhonon 1.3, with our own scripts for the force constants", "known_error": "In our test of r²SCAN near 300 K on 7 crystals with such strongly damped phonons, it was typically a factor of 1.4 from the measured value, and mostly too low."}, "notes": ["Mg and Hg are ordered here on sites with like surroundings, over which a real sample may mix them at random. The conductivity is the ordered model's. Scattering by disorder is left out, so the disordered alloy's may be several times lower, above all where it mixes unlike masses.", "The conductivity is a mean over directions, for the perfect lattice as it is at 0 K, whether or not that survives to this temperature.", "The force constants were fitted to the forces in 150 randomly displaced supercells, with Born charges found by perturbation theory with r²SCAN.", "The strongest bonds set the cubic forces' share, which says little of a loosely held atom.", "The carriers' medians are weighted by the heat that each mode carries, and that of the free path needn't be the product of the other two. These medians follow whichever modes still carry the heat, so more scattering can raise them.", "The carriers' speed along a direction is only its part that way, and the figures that name no direction are of the mean.", "Branches are counted from the lowest at each wavevector.", "The phonons' mesh has 3,249 wavevectors, and a listed mode's share of the heat is that of all its equivalent wavevectors together. The modes nearest Γ also stand for the longer waves that the mesh misses, so their shares, and those of the lowest frequencies, depend on the mesh. The four-phonon rates are sampled at random, so the lifetime and share of a mode that is scattered mostly that way can be far off.", "Tunnelling between branches is in the conductivity, and is left out of the shares of the heat and of the medians.", "The grains' walls are taken to scatter every phonon. The values by axis within one grain have the bulk crystal's tunnelling.", "An element's sites are numbered in the order in which the structure lists them.", "Wavevectors q are in the reciprocal axes of the conventional cell.", "The values leave out spin–orbit coupling.", "The remaining notes are on the crystal's structure and ground state.", "Without spin–orbit coupling, a narrow gap in r²SCAN+rVV10 of a compound of Sb, Te, Hg or Tl can be too wide as well as too narrow."], "caution": "Some of these results are doubtful; see the notes after them.", "structure": {"cell": {"a": 4.284, "c": 20.745}, "sites": [["Mg", "3a", 0, 0, 0], ["Hg", "3a", 0, 0, 0.4967], ["Se", "3a", 0, 0, 0.3684], ["Se", "3a", 0, 0, 0.876]], "relaxed_in": "r²SCAN+rVV10", "starting_structure": "a calculated one from the Alexandria database"}, "values": {"conductivity_W_per_m_K": 1.6, "conductivity_by_axis_W_per_m_K": {"a": 1.9, "b": 1.9, "c": 0.88}, "isotopically_pure_conductivity_W_per_m_K": 1.6, "conductivity_in_100_nm_grains_W_per_m_K": 1.3, "conductivity_by_axis_within_one_100_nm_grain_W_per_m_K": {"a": 1.7, "b": 1.7, "c": 0.54}, "frequency_below_which_heat_is_carried_in_100_nm_grains_cm-1": {"50%": 68, "90%": 97}, "percent_of_heat_by_the_lowest_three_branches_in_100_nm_grains": 27, "lattice_thermal_diffusivity_mm2_per_s": 1.1, "isochoric_heat_capacity_MJ_per_m3_K": 1.43, "heat_carriers": {"median_free_path_nm": 9.8, "median_speed_km_per_s": 2.0, "median_lifetime_ps": 4.6, "percent_of_heat_capacity_that_carries_half_the_heat": 3.1}, "heat_carriers_along_the_best_direction": {"median_speed_km_per_s": 1.7, "median_lifetime_ps": 4.4, "percent_of_heat_capacity_that_carries_half_the_heat": 2.2}, "heat_carriers_along_the_worst_direction": {"median_speed_km_per_s": 1.2, "median_lifetime_ps": 41, "percent_of_heat_capacity_that_carries_half_the_heat": 0.09}, "frequency_below_which_heat_is_carried_cm-1": {"50%": 65, "90%": 95}, "percent_of_heat_by_frequency_cm-1": {"0 to 20": 23, "20 to 40": 9, "40 to 60": 14, "60 to 80": 25, "80 to 100": 21, "100 to 120": 4, "over 120": 3}, "percent_of_heat_by_branch": {"1": 6, "2": 15, "3": 15, "4": 37, "5": 25, "6": 1, "7 to 12": 2}, "modes_that_carry_the_most_heat": [{"branch": 2, "at": "q = (1/19, 0, 0)", "equivalent_wavevectors": 6, "frequency_cm-1": 7, "speed_km_per_s": 1.8, "lifetime_ps": 160, "percent_of_heat": 4.1}, {"branch": 3, "at": "q = (1/19, 0, 0)", "equivalent_wavevectors": 6, "frequency_cm-1": 17, "speed_km_per_s": 3.3, "lifetime_ps": 38, "percent_of_heat": 3.2}, {"branch": 3, "at": "q = (0, 0, 1/3)", "equivalent_wavevectors": 2, "frequency_cm-1": 20, "speed_km_per_s": 3.6, "lifetime_ps": 59, "percent_of_heat": 2.6}, {"branch": 2, "at": "q = (0, 1/19, 1/3)", "equivalent_wavevectors": 6, "frequency_cm-1": 13, "speed_km_per_s": 2.1, "lifetime_ps": 67, "percent_of_heat": 2.4}, {"branch": 3, "at": "q = (1/19, 0, 1/3)", "equivalent_wavevectors": 6, "frequency_cm-1": 22, "speed_km_per_s": 2.8, "lifetime_ps": 17, "percent_of_heat": 1.0}, {"branch": 2, "at": "q = (2/19, 0, 0)", "equivalent_wavevectors": 6, "frequency_cm-1": 14, "speed_km_per_s": 1.7, "lifetime_ps": 56, "percent_of_heat": 0.9}, {"branch": 2, "at": "q = (0, 0, 1/3)", "equivalent_wavevectors": 2, "frequency_cm-1": 7, "speed_km_per_s": 1.2, "lifetime_ps": 150, "percent_of_heat": 0.8}, {"branch": 1, "at": "q = (0, 0, 1/3)", "equivalent_wavevectors": 2, "frequency_cm-1": 7, "speed_km_per_s": 1.2, "lifetime_ps": 150, "percent_of_heat": 0.8}], "heat_capacity_weighted_anharmonic_linewidth_percent_of_frequency": 7.3, "that_linewidth_without_four_phonon_scattering_percent": 4.5, "cubic_forces_at_classical_thermal_displacements_percent_of_harmonic": 27, "four_phonon_percent_of_heat_carrying_phonons_scattering": 38, "tunnelling_percent_of_conductivity": 7}, "ground_state": {"method": "r²SCAN+rVV10", "program": "dft", "energy_above_hull_meV_per_atom": 36, "magnetic_order": "none"}, "notes_on_the_results": {"notes": ["The conductivity would be 84% higher without four-phonon scattering, and 1% lower in the relaxation-time approximation. The rise without four-phonon scattering is more than those collisions' share suggests, partly since it rests on modes with little other scattering, which are sampled coarsely.", "Our own correction for the longest sound waves, which phono3py's mesh samples poorly, gives 7% of the conductivity.", "Tunnelling isn't calculated again for the mean values without four-phonon scattering, with one isotope of each element and in grains, but is held at 0.11 W/(m K).", "By the fitted force constants, the lowest optical mode at Γ is 30 cm⁻¹, moving the atoms mostly perpendicular to c, with 56% of its kinetic energy on Se (54% on Se1), 27% on Hg and 17% on Mg; and the lowest mode of the waves that double the cell, at q = (0, 1/2, 1), is 14 cm⁻¹, moving the atoms mostly perpendicular to c, with 83% of its kinetic energy on Hg and 17% on Se (17% on Se2). Under 40 cm⁻¹ the fit can be off by tens of cm⁻¹, and can hide a weak instability.", "At 300 K its phonons are strongly damped. Heat then also shifts their frequencies, which is left out, and can change the value by a third or more.", "A separate calculation of its harmonic spectrum, by frozen waves, found no imaginary mode at its own wavevectors."]}, "run_times": {"this_property": ["Drawing of randomly displaced supercells: 1 s on 4 vCPUs (AMD EPYC).", "r²SCAN+rVV10 single point, 80 runs: from 9 s (20 atoms, 18 k-points) to 29 s (32 atoms, 12 k-points) on 16 vCPUs (AMD EPYC), summing to 19 min.", "r²SCAN+rVV10 single point, 74 runs: from 12 s (16 atoms, 2×2×2 k-mesh) to 37 s (28 atoms, 2×2×2 k-mesh) on 4 vCPUs (AMD EPYC), summing to 29 min.", "r²SCAN DFPT permittivity and Born charges with their ground state (4 atoms, 392 k-points, further k-points of its own for the field's response): 15 s on 16 vCPUs (AMD EPYC).", "phono3py and FourPhonon, phonon Boltzmann transport with three-phonon scattering and randomly sampled four-phonon processes, after a fit of force constants to given forces (4 atoms, 3,249 three-phonon q-points): 2.3 min on 16 vCPUs (AMD EPYC).", "Together these used 7.7 vCPU-hours."]}}